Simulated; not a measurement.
{"formula": "Pb2ZrTiO6", "space_group": "R3m", "property": "a dopant's or impurity's charge states, levels and formation energy", "of": {"defect": "Er on Ti's site"}, "series": ["Guests on Ti's site in Pb2ZrTiO6 (R3m)", "Er on Ti's site in different crystals"], "results": {"r²SCAN": {"method": {"name": "r²SCAN supercell at one k-point, searched from several starting structures in PBEsol, corrected for its size, and set against HSE06's band edges, with the 4f electrons of Er held in the core, as many as Er³⁺ has", "program": "VASP 6.6.1 for the supercells and the alignment of the band edges, and our DFT code for the host's permittivities, gap in HSE06 and competing phases, with our own scripts for the search, the relaxations and the size correction", "known_error": "As it's run here, 23 levels of single acceptors were 0.20 eV from measured ones on average, or 48% of their mean depth, and mostly too deep. It gave no value for 1 more, which may be the harder ones. The tests of the method as it's run here weren't blind: the calculation, and our rules for which values count, were refined after results on those cases had been seen, though nothing was fitted to them. With earlier builds and no larger supercell, a blind test missed our pass mark on 15 acceptors, whose depths were 0.20 eV from measured ones on average (75% of the mean depth), and mostly too large. Any level at which the 4f shell of Er gains or loses an electron is missing, and so is any charge that needs one. Formation energies were checked only for 8 interstitial 3d metals in Si, and were 0.43 eV (16%) from measured ones on average, and mostly too low.", "formation_energies": "They are VASP's, and aren't shifted to our DFT code's, since no repeat in that code gave one. Only one of the host's elements is set by our DFT code's formation energy of the host. VASP's PAW files here are lighter, and on 247 binary compounds such files' formation energies differed from our DFT code's by 2% on average, but by up to 0.6 eV an ion in oxides."}, "values": {"stable_charges": null, "transition_levels": null, "formation_energy_with_fermi_level_at_valence_band_top_eV": null, "formation_energy_with_fermi_level_in_mid_gap_eV": null}}, "HSE06": {"method": {"name": "HSE06 supercell at one k-point, with the atoms relaxed from where r²SCAN left them after a search in PBEsol, and also from where the other hybrid did, and corrected for its size, with the 4f electrons of Er held in the core, as many as Er³⁺ has", "program": "Our DFT code, after the semilocal runs in VASP 6.6.1, with our own scripts for the search, the relaxations and the size correction", "known_error": "As it's run here, 22 levels of single acceptors were 0.12 eV from measured ones on average, or 29% of their mean depth. It gave no value for 2 more, which may be the harder ones. The tests of the method as it's run here weren't blind: the calculation, and our rules for which values count, were refined after results on those cases had been seen, though nothing was fitted to them. Any level at which the 4f shell of Er gains or loses an electron is missing, and so is any charge that needs one."}, "values": {"stable_charges": null, "transition_levels": null}}, "DD-RSH-CAM": {"method": {"name": "DD-RSH-CAM supercell at one k-point, with the atoms relaxed from where r²SCAN left them after a search in PBEsol, and also from where the other hybrid did, and corrected for its size, with the 4f electrons of Er held in the core, as many as Er³⁺ has", "program": "Our DFT code, after the semilocal runs in VASP 6.6.1, with our own scripts for the search, the relaxations and the size correction", "known_error": "As it's run here, 20 levels of single acceptors were 0.53 eV from measured ones on average, or 122% of their mean depth, and mostly too deep. We count that as a miss. It gave no value for 4 more, which may be the harder ones. The tests of the method as it's run here weren't blind: the calculation, and our rules for which values count, were refined after results on those cases had been seen, though nothing was fitted to them. Any level at which the 4f shell of Er gains or loses an electron is missing, and so is any charge that needs one."}, "values": {"stable_charges": null, "transition_levels": null}}}, "agreement": "No functional gave this defect settled charges or levels, so there are none to compare.", "explaining_quantities": {"about": "These are for the first supercell, and the charges that came out stable, except those whose energy is only an estimate. Each functional relaxes from the last one's structure, and stops once it's predicted to gain under 8 meV more (16 in r²SCAN, after its first step), so distances may be a few hundredths of an Å off its own minimum, or still the last one's. One k-point can split bonds that should be equal, by as much as 6% for a soft centre in a narrow gap, and so a splitting of that size doesn't show a real distortion. A guest's move off its site may be false too. Orbitals are Kohn–Sham ones at the supercell's one k-point, which misses the band edges, and count from that functional's own valence-band top with no correction for the cell's charge, so they aren't transition levels. The nearest atoms needn't all be bonded.", "host_band_edges_on_r²SCAN's_structure_with_the_mean_potentials_aligned": {"r²SCAN": {"valence_band_top_eV": 0.0, "conduction_band_bottom_eV": 2.99}, "HSE06": {"valence_band_top_eV": -0.43, "conduction_band_bottom_eV": 3.45}}, "r²SCAN": {"moments_and_shares": "within VASP's atomic spheres", "nearest_atoms_of_the_replaced_atom_Å": {"O": [1.9, 1.9, 1.9, 2.07, 2.07, 2.07]}, "by_charge": {"0": {"is_settled": false, "nearest_atoms_Å": {"O": [2.15, 2.15, 2.15, 2.22, 2.23, 2.24]}, "guest_off_its_site_Å": 0.04, "largest_move_of_a_host_atom_Å": 0.53, "the_cell's_moment_μB": 1, "moment_on_the_guest_μB": 0.0, "highest_filled_orbital": {"eV": -0.12, "percent_on_the_guest": 0}, "lowest_empty_orbital": {"eV": 0.04, "percent_on_the_guest": 0}}, "-1": {"is_settled": false, "nearest_atoms_Å": {"O": [2.12, 2.12, 2.12, 2.2, 2.2, 2.21]}, "guest_off_its_site_Å": 0.02, "largest_move_of_a_host_atom_Å": 0.23, "the_cell's_moment_μB": 0, "highest_filled_orbital": {"eV": -0.3, "percent_on_the_guest": 0}, "lowest_empty_orbital": {"eV": 3.19, "percent_on_the_guest": 0}}}}, "HSE06": {"moments_and_shares": "Hirshfeld's and Voronoi's, in our DFT code", "nearest_atoms_of_the_replaced_atom_Å": {"O": [1.88, 1.88, 1.89, 2.09, 2.09, 2.09]}, "by_charge": {"0": {"is_settled": false, "nearest_atoms_Å": {"O": [2.15, 2.17, 2.18, 2.2, 2.24, 2.28]}, "guest_off_its_site_Å": 0.09, "largest_move_of_a_host_atom_Å": 0.46, "the_cell's_moment_μB": 1, "moment_on_the_guest_μB": 0.0, "highest_filled_orbital": {"eV": -0.17, "percent_on_the_guest": 0}, "lowest_empty_orbital": {"eV": 1.09, "percent_on_the_guest": 0}}, "-1": {"is_settled": false, "nearest_atoms_Å": {"O": [2.14, 2.14, 2.14, 2.22, 2.22, 2.23]}, "guest_off_its_site_Å": 0.03, "largest_move_of_a_host_atom_Å": 0.27, "the_cell's_moment_μB": 0, "highest_filled_orbital": {"eV": -0.33, "percent_on_the_guest": 0}, "lowest_empty_orbital": {"eV": 4.16, "percent_on_the_guest": 0}}}}, "DD-RSH-CAM": {"moments_and_shares": "Hirshfeld's and Voronoi's, in our DFT code", "nearest_atoms_of_the_replaced_atom_Å": {"O": [1.88, 1.88, 1.88, 2.09, 2.09, 2.1]}, "by_charge": {"+1": {"is_settled": false, "nearest_atoms_Å": {"O": [2.1, 2.12, 2.2, 2.21, 2.26, 2.27]}, "guest_off_its_site_Å": 0.14, "largest_move_of_a_host_atom_Å": 1.2, "the_cell's_moment_μB": 0, "highest_filled_orbital": {"eV": -0.09, "percent_on_the_guest": 0}, "lowest_empty_orbital": {"eV": 4.68, "percent_on_the_guest": 0}}, "0": {"is_settled": false, "nearest_atoms_Å": {"O": [2.15, 2.18, 2.18, 2.2, 2.24, 2.29]}, "guest_off_its_site_Å": 0.09, "largest_move_of_a_host_atom_Å": 0.46, "the_cell's_moment_μB": 1, "moment_on_the_guest_μB": 0.0, "highest_filled_orbital": {"eV": -0.2, "percent_on_the_guest": 0}, "lowest_empty_orbital": {"eV": 1.64, "percent_on_the_guest": 0}}, "-1": {"is_settled": false, "nearest_atoms_Å": {"O": [2.14, 2.14, 2.14, 2.23, 2.24, 2.24]}, "guest_off_its_site_Å": 0.02, "largest_move_of_a_host_atom_Å": 0.28, "the_cell's_moment_μB": 0, "highest_filled_orbital": {"eV": -0.31, "percent_on_the_guest": 0}, "lowest_empty_orbital": {"eV": 4.82, "percent_on_the_guest": 0}}}}}, "structure": {"host": {"relaxed_in": "r²SCAN", "relaxed_by": "our DFT code", "cell": {"a": 5.734, "c": 14.243}, "sites": [["Pb", "3a", 0, 0, 0], ["Pb", "3a", 0, 0, 0.4975], ["Zr", "3a", 0, 0, 0.7297], ["Ti", "3a", 0, 0, 0.2297], ["O", "9b", 0.1667, 0.8333, 0.2936], ["O", "9b", 0.1768, 0.8232, 0.7988]], "starting_structure": "a calculated one from the Materials Project"}, "defect_in_r²SCAN": {"supercell_vectors_Å": [[5.734, -6.621, -4.748], [-2.867, 8.276, -4.748], [5.734, 6.621, 4.748]], "the_16_nearest_atoms_from_the_guest_by_charge_Å": {"0, not settled": [["O", 1.78, -0.65, 1.01], ["O", -0.36, 1.87, 1.01], ["O", -1.45, -1.25, 0.98], ["O", 1.15, 1.17, -1.5], ["O", -1.62, 0.4, -1.47], ["O", 0.49, -1.59, -1.49], ["Pb", -0.01, 0.01, -3.37], ["Pb", -2.89, -1.69, -0.93], ["Pb", 0.01, 3.37, -0.95], ["Pb", 2.95, -1.67, -0.88], ["Pb", -2.85, 1.72, 1.47], ["Pb", -0.04, -3.36, 1.48], ["Pb", 2.93, 1.64, 1.49], ["Pb", -0.02, 0.0, 3.84], ["Zr", 2.86, 1.68, -2.36], ["Zr", -2.91, 1.64, -2.35]], "-1, not settled": [["O", 1.6, -0.97, 0.99], ["O", 0.01, 1.89, 0.98], ["O", -1.63, -0.93, 0.99], ["O", -1.41, 0.76, -1.51], ["O", 1.38, 0.82, -1.51], ["O", 0.04, -1.6, -1.51], ["Pb", 0.01, 0.01, -3.3], ["Pb", 2.88, -1.69, -0.89], ["Pb", -2.92, -1.63, -0.89], ["Pb", 0.06, 3.37, -0.9], ["Pb", 0.03, -3.3, 1.51], ["Pb", -2.86, 1.65, 1.51], ["Pb", 2.87, 1.67, 1.51], ["Pb", 0.0, -0.02, 3.86], ["Zr", 0.0, 3.32, 2.42], ["Zr", 0.0, -3.35, -2.38]]}}}, "notes": {"on all the methods": ["Charges from +1 to −1 were calculated, in a supercell of 60 atoms whose images lie 10.0 Å apart. There, at one mean-value k-point, away from Γ, VASP relaxed 15 defect structures with PBEsol, and then, with r²SCAN, the best at each charge that the defect held. A relaxation stops, often at its first step in the second functional, once it is predicted to gain under 4 meV more in the first or 8 meV in the second (16 after its first step), and that gain is counted. One that runs out of steps may have up to 50 meV left. The size correction (after Kumagai and Oba) uses a static permittivity of 30 to 177 by axis.", "At a charge of +1 at least one starting structure didn't settle, or moved atoms too far out for this cell, and is left out. The 4f electrons of Er are held in the core, so any band edge, level or trapping that they would bring is left out. No sure result came of the search for a distortion that traps a hole at a charge of −1, so a lower state at a charge of 0 may have been missed.", "Only the nearest neighbours are listed, so longer bonds may be left out.", "Every value leaves out spin–orbit coupling, which in r²SCAN narrows the host's gap by 0.03 eV (1%).", "The host was relaxed with its symmetry kept. On a coarser k-mesh that both codes took, VASP's gap with the supercell's PAW files differs from our DFT code's in HSE06 by −0.056 eV (−1.4%), and in DD-RSH-CAM by +0.013 eV (+0.3%). The conduction-band bottom is set by our DFT code's gap, so depths below it from VASP's cells would change by as much against VASP's own.", "DD-RSH-CAM's share of exact exchange comes from the electronic permittivity in r²SCAN, and wasn't made self-consistent. Fitted to the screening in the random-phase approximation on r²SCAN's bands, its inverse range is 1.40 Å⁻¹.", "The search can miss a lower structure. In the quickest 59 settled defects of a random sample, twelve further random starting structures at each charge that they held lowered the least energy at some Fermi level by over 0.1 eV in 8, in r²SCAN's first supercell, and by up to 1.3 eV (26% of that gap). This record's search had no such random structures.", "To scale any error here, 0.1 eV is 2.6% of this crystal's gap in HSE06. The tests and other runs of ours that the methods' notes cite mostly used earlier builds of the programs."], "on r²SCAN": ["The band edges are HSE06's, by our DFT code, 3.9 eV apart, with the top placed by VASP. Aligned by the mean electrostatic potential, HSE06's valence-band top lies 0.43 eV below r²SCAN's, and its conduction-band bottom 0.46 eV above r²SCAN's, whose gap is 2.99 eV with the supercell's settings. Unless it is said below, a deep level stays put while those edges move, so its depth changes by that edge's shift.", "The defect's levels aren't settled, since at a charge of +1 a rearrangement reached the far half of the cell. Started from the same rearrangement, the perfect supercell gains nothing that matters in PBEsol, so the rearrangement is the defect's own, and reaches too far for this cell.", "The study goes on without counting those runs of the defect, so none of the numbers below is settled. As the Fermi level rises through the gap, the defect's charge goes from 0 to −1. (0/−1) lies 0.13 eV above the valence-band top and 3.75 eV below the conduction-band bottom. At a charge of 0 the hole has a wide orbital made of the band's own states, so that hole's energy is counted from the valence-band top, and moves with it from r²SCAN to HSE06.", "At a charge of −1, it has 6 O at 2.12 to 2.21 Å, where Ti had 6 O at 1.89 to 2.09 Å. At a charge of 0, with one unpaired electron and 39% of the atoms' spin on one Pb and three O, it has 6 O at 2.15 to 2.24 Å, where Ti had 6 O at 1.89 to 2.09 Å.", "Formation energy, not settled: 0.25 eV with the Fermi level in mid-gap (2.05 eV at the valence-band top and −1.69 eV at the conduction-band bottom), under the conditions of growth that favour the defect most, with chemical potentials, counted from the elements at 0 K, of −8.09 eV for Er and −8.05 eV for Ti, in equilibrium with O₂ gas at 1000 K and 1 bar, solid PbO from the Materials Project, solid PbTiO₃ from the Materials Project, solid ZrO₂ from the Materials Project and solid Er₄Zr₃O₁₂ from the Materials Project. Where the energy is below zero, the defect would form until it had moved the Fermi level. These energies put the crystal 31 meV per atom above its competing phases of other formulas, so it is taken as level with them, which narrows the chemical potentials' range or fixes them.", "These further numbers aren't settled. Another state at a charge of +1 isn't counted, since a rearrangement reached the far half of the cell. If it is counted, then by r²SCAN's own states, at +1, 0 and −1, (+1/−1) lies 0.78 eV above the valence-band top. At a charge of 0 the search for a trapped hole found one that is bound by 0.55 eV, but without the hole that structure relaxes in PBEsol to 0.32 eV below the counted one at −1. The distortion that traps the hole costs 0.67 eV, so that its light would peak at 2.66 eV.", "The chemical potentials rest on energies at 0 K in r²SCAN, by our DFT code, of the elements, the host and any competing phases, each relaxed within its symmetry and searched for lower magnetic states in small cells. Those phases were picked from lists of known and predicted crystals by earlier calculations and learned potentials' estimates, so one may have been missed. Unmeasured cells that seem to be only the host with a little of the guest weren't counted.", "The potentials depend on a compound of which our lists have no measured structure. If it isn't really so stable, the defect would usually cost less.", "In our DFT code's runs too the 4f electrons of Er were held in the core, which can put a potential that is counted from the metal some tenths of an eV off."], "on HSE06": ["The defect's levels aren't settled, since at a charge of +1 a rearrangement reached the far half of the cell. Started from the same rearrangement, the perfect supercell gains nothing that matters in PBEsol, so the rearrangement is the defect's own, and reaches too far for this cell. The study goes on without counting those runs of the defect, so none of the numbers below is settled.", "Our DFT code then relaxed the perfect cell and six of the defect's structures in HSE06, on the same lattice. The perfect cell's atoms moved by up to 0.04 Å, which gained 0.07 eV, and the defect's structures were given the same moves beforehand. The valence-band top and the gap of 3.92 eV are HSE06's by our DFT code for the crystal's own cell, whose atoms were relaxed likewise, but on a k-mesh and with its symmetry kept. That widened the gap by 0.04 eV.", "At each structure's end our DFT code searched for a lower electronic state, with the net spin free. The atoms were held in that search, so it can miss a state that is lower only once they have moved. For the states that count it found none more than 0.03 eV lower.", "At a charge of +1 the defect was also relaxed from the structure and spin that it has in DD-RSH-CAM, which gave the state that counts, whose gain on relaxing is from there. At a charge of 0 the defect was also relaxed from the structure and spin that it has in DD-RSH-CAM, which gave the state that counts, whose gain on relaxing is from there.", "As the Fermi level rises through the gap, the defect's charge goes from 0 to −1. (0/−1) lies 0.22 eV above the valence-band top and 3.69 eV below the conduction-band bottom.", "Counting from the valence-band top, the study from r²SCAN's energies, in HSE06's gap of 3.88 eV on r²SCAN's structure, has (0/−1) at 0.13 eV.", "At a charge of −1, it has 6 O at 2.14 to 2.23 Å, where Ti had 6 O at 1.87 to 2.11 Å. At a charge of 0, with one unpaired electron and 81% of the atoms' spin on one Pb and three O, it has 6 O at 2.15 to 2.28 Å, where Ti had 6 O at 1.87 to 2.11 Å.", "The defect's own relaxation in HSE06 gained 0.05 eV at +1, 0.07 eV at 0 and 0.05 eV at −1.", "At a charge of 0 the defect can capture an electron from the conduction-band bottom, which frees 3.69 eV. Its luminescence isn't settled, since its levels aren't, so these numbers are only for information. The atoms then move, by 11.3 amu^½ Å in mass-weighted distance, and give 0.99 eV to phonons, so the emission peaks at 2.70 eV. Of that relaxation, 0.25 eV is the correction for the cell's size, mostly for the ions' polarisation beyond it. The motion and its forces are only those within the cell. By the forces that set off that motion, the phonons' mean energy is 51 meV, and so the Huang–Rhys factor is 19. That makes the band 0.53 eV wide at half its height in the cold, and 0.61 eV at 300 K. The two states' parabolas cross 1.8 eV up, which is the classical barrier to capture without light. Any error in HSE06's gap passes into these energies.", "These further numbers aren't settled. Another state at a charge of +1 isn't counted, since a rearrangement reached the far half of the cell before the hybrid's own relaxation. If it is counted, then by HSE06's own states, at +1, 0 and −1, (+1/−1) lies 0.63 eV above the valence-band top."], "on DD-RSH-CAM": ["The defect's levels aren't settled, since at a charge of +1 a rearrangement reached the far half of the cell. Started from the same rearrangement, the perfect supercell gains nothing that matters in PBEsol, so the rearrangement is the defect's own, and reaches too far for this cell. The study goes on without counting those runs of the defect, so none of the numbers below is settled.", "Our DFT code then relaxed the perfect cell and six of the defect's structures in DD-RSH-CAM, on the same lattice. The perfect cell's atoms moved by up to 0.06 Å, which gained 0.17 eV, and the defect's structures were given the same moves beforehand. The valence-band top and the gap of 4.42 eV are DD-RSH-CAM's by our DFT code for the crystal's own cell, whose atoms were relaxed likewise, but on a k-mesh and with its symmetry kept. That widened the gap by 0.05 eV. DD-RSH-CAM's share of exact exchange falls from 100% at short range to 16% at long range, which is the inverse of the crystal's electronic permittivity, and is half way between at 0.3 Å. Where a band edge is made of d levels whose shell isn't full, DD-RSH-CAM's gap can be far too wide: by 1 to 3 eV in the monoxides from MnO to NiO (Liu et al., 2020, J. Phys.: Condens. Matter 32, 015502). In our tests it is 0.7 eV too wide in TiO₂, whose shell is empty, and in LiCoO₂, whose cobalt has no moment, it is 6.5 eV where HSE06 gives 4.2.", "At each structure's end our DFT code searched for a lower electronic state, with the net spin free. The atoms were held in that search, so it can miss a state that is lower only once they have moved. For the states that count it found none more than 0.03 eV lower.", "At a charge of +1 the defect was also relaxed from the structure and spin that it has in HSE06, which gave no clearly lower state that it holds tightly. At a charge of 0 the defect was also relaxed from the structure and spin that it has in HSE06, which gave no clearly lower state that it holds tightly.", "As the Fermi level rises through the gap, the defect's charge goes from +1 to 0, then −1. (+1/0) lies 0.02 eV above the valence-band top and 4.40 eV below the conduction-band bottom. (0/−1) lies 0.40 eV above the valence-band top and 4.02 eV below the conduction-band bottom.", "Counting from the valence-band top, the study from r²SCAN's energies, in HSE06's gap of 3.9 eV, has (0/−1) at 0.13 eV. That puts (0/−1) 3.75 eV below HSE06's conduction-band bottom.", "At a charge of −1, it has 6 O at 2.14 to 2.24 Å, where Ti had 6 O at 1.86 to 2.11 Å. At a charge of 0, with one unpaired electron and 83% of the atoms' spin on three O and one Pb, it has 6 O at 2.15 to 2.29 Å, where Ti had 6 O at 1.86 to 2.11 Å. At a charge of +1, it has 6 O at 2.10 to 2.27 Å, where Ti had 6 O at 1.86 to 2.11 Å, and one O atom has moved 1.2 Å off its site, and two O have formed a bond of 1.45 Å.", "The defect's own relaxation in DD-RSH-CAM gained 0.37 eV at +1, 0.58 eV at 0 and 0.10 eV at −1.", "At a charge of 0 the defect can capture an electron from the conduction-band bottom, which frees 4.02 eV. Its luminescence isn't settled, since its levels aren't, so these numbers are only for information. The atoms then move, by 11.8 amu^½ Å in mass-weighted distance, and give 1.11 eV to phonons, so the emission peaks at 2.90 eV. Of that relaxation, 0.25 eV is the correction for the cell's size, mostly for the ions' polarisation beyond it. The motion and its forces are only those within the cell. By the forces that set off that motion, the phonons' mean energy is 49 meV, and so the Huang–Rhys factor is 23. That makes the band 0.55 eV wide at half its height in the cold, and 0.64 eV at 300 K. The two states' parabolas cross 1.9 eV up, which is the classical barrier to capture without light. Any error in DD-RSH-CAM's gap passes into these energies.", "These further numbers aren't settled. Another state at a charge of +1 isn't counted, since a rearrangement reached the far half of the cell before the hybrid's own relaxation. If it is counted, then by DD-RSH-CAM's own states, at +1, 0 and −1, (+1/−1) lies 0.75 eV above the valence-band top.", "This Er has no valence electron left to give once the defect's charge is −1, so at +1 the further holes are on the host's atoms."]}, "run_times": ["HSE06 single point, with a search for lower states, in our DFT code, 2 runs (60 atoms): 212 to 232 s each on 8 vCPUs (AMD EPYC, Intel Xeon).", "HSE06 relaxation, with a search for lower states, in our DFT code, 8 runs (60 atoms): 218 to 1,443 s each on 8 vCPUs (AMD EPYC, Intel Xeon).", "HSE06 band edges of the host in our DFT code (10 atoms): 26 s on 16 vCPUs (AMD EPYC).", "HSE06 relaxation of the host's own cell in our DFT code (10 atoms): 149 s on 8 vCPUs (Intel Xeon).", "HSE06 band edges of the host in our DFT code (10 atoms): 80 s on 8 vCPUs (Intel Xeon).", "DD-RSH-CAM single point, with a search for lower states, in our DFT code, 2 runs (60 atoms): 210 to 562 s each on 8 vCPUs (AMD EPYC, Intel Xeon).", "DD-RSH-CAM relaxation, with a search for lower states, in our DFT code, 9 runs (60 atoms): 348 to 6,145 s each on 8 vCPUs (AMD EPYC, Intel Xeon).", "DD-RSH-CAM band edges of the host in our DFT code (10 atoms): 46 s on 16 vCPUs (AMD EPYC).", "DD-RSH-CAM relaxation of the host's own cell in our DFT code (10 atoms): 126 s on 8 vCPUs (AMD EPYC).", "DD-RSH-CAM band edges of the host in our DFT code (10 atoms): 94 s on 8 vCPUs (AMD EPYC)."]}